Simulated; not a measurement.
{"property": "binding of a point defect to a dislocation", "host": "GaSb", "host_structure": "zinc-blende", "dislocation": "30° Shockley partial", "burgers_vector": "1/6⟨112⟩, 2.50 Å long", "line": "⟨110⟩", "glide_plane": "{111}", "core": "Ga core", "form": "glide set, with its core atoms paired along the line", "defect": "interstitial Zn", "series": ["Interstitials at the 30° Shockley partial (Ga core) in GaSb, by defect", "Interstitial Zn at the dislocations of GaSb, by dislocation"], "definition": "The defect's energy in the perfect crystal less that at its best place found at the core, each over the same cell without it, so that a positive value means attraction. The defect is defined by the atoms added and removed, and may take any shape. The main value has the Fermi level at the middle of each method's own gap, and on each side the charge that HSE06 makes stable there, among those found. The cores' own bands keep their filling.", "cell": "A periodic cell of 576 atoms, 17.3 Å long along the line, has two straight dislocations of opposite sign, joined by a ribbon of intrinsic stacking fault. Each lies 21 Å from the nearest other, and the cell was strained to cancel its mean stress, except along the line. The two cores are chemically unlike, and can carry opposite charges, which shifts each one's electrostatic potential. One dislocation takes the defect.", "method": "Plane-wave PAW DFT in our DFT code, at 0 K, with no vibrations or spin–orbit coupling. Every run has a cutoff of 330 eV (the middle of its fade, and below the program's default for many elements), with our DFT code's larger frozen core for Sb, and Gaussian smearing of 0.01 eV. r²SCAN relaxed the structures, at its own lattice. The values in HSE06 and a dielectric-dependent r²SCAN hybrid (6.4% exact exchange, which is 1/ε∞ in r²SCAN) are single points on those. Each supercell's energy follows our DFT code's search for lower electronic states, magnetic ones included. The reference is a perfect supercell of 576 atoms with the same length along the line. Forces are under 0.02 eV/Å, at the k-point (¼, ¼, ¼). Charged cells have Kumagai and Oba's correction, with r²SCAN's static permittivity (a mean of 16.8), and the two cells are aligned by the potential at the atoms farthest from the cores. A charge counts only where our own test finds its carriers bound to the defect, and not spread through the cell or along a core. A carrier that only a hybrid's own relaxation would trap is missed.", "search": "At the core the learned potential PET-MAD made 96 relaxations, from unlike hollows and other places and from random leaps. At each charge of the main search another learned potential relaxed 76 starts. In 112 more in all, the interstitial had changed places with a near atom. DFT relaxed 22 structures: the lowest of those, and at other charges its own lowest and some with a bond opened. The perfect crystal was searched likewise, with 11 in DFT.", "known_errors": "This kind of calculation missed its small check against measurements. In Si, r²SCAN binds neutral O 44% and neutral B 90% more strongly than measured, and neutral Au 53% more weakly, though measurements average over sites. A weaker check of sites, mostly against images of nitride alloys, passed with 9 of 10: in eight cases in GaN, AlN and diamond (four from one experiment) r²SCAN puts the solute on the observed side of the core, as its size alone would, and in GaN it picks the dislocation that gathers more Al, but not the one that gathers more Mg. Binding energies in other hosts, and the charge levels, are unchecked. In 15 repeats, a cell with 1.8 times the atoms changed r²SCAN's binding by 0.025 eV (3%) on average, and by up to 0.08 eV (20%) for a charged dopant in GaAs. In 5, a longer line changed it by 0.016 eV (1%) on average. In 29 random cases, two searches from different seeds, one twice as wide and neither with exchanges of atoms, gave main values within 0.05 eV in 25. For a vacancy and an interstitial in SiC they differed by 0.6 and 0.7 eV (19 and 66%). In 6 cases the energy at some charge differed by over 0.1 eV, so the other charges and the levels are less sure. On 67 bindings in 14 semiconductors, r²SCAN in VASP differed by 0.024 eV (2%) on average, and at most by 0.18 eV (43%), for Cu in InP. That leaves out five in which VASP ended in another spin state, and those in which it gave no value. In 58 tests of r²SCAN, PBEsol and RPBE on small cells, these settings gave forces within 0.5% of those at 600 eV with the default cores.", "doubts": ["Some of these results are doubtful; see the notes after them."], "charge": {"at_the_core": 0, "in_the_perfect_crystal": 0}, "binding_energy_eV": {"r²SCAN": 0.76, "HSE06": 0.81, "dielectric-dependent r²SCAN hybrid": 0.78}, "agreement": "All find attraction. They span 0.05 eV, or 6% of their mean size.", "by_charge": {"+2": {"r²SCAN at the core": "2 Ga + 2 Sb at 2.40–2.81 Å, 0.0 μB", "r²SCAN in the perfect crystal": "4 Sb + 6 Ga at 2.72–3.14 Å, 0.0 μB, and metastable, as freeing carriers to a band gains 0.31 eV"}, "+1": {"r²SCAN at the core": "2 Ga + 4 Sb at 2.82–3.26 Å, 1.0 μB, and metastable, as freeing carriers to a band gains 0.16 eV", "r²SCAN in the perfect crystal": "4 Ga + 6 Sb at 2.73–3.11 Å, 1.0 μB, and metastable, as freeing carriers to a band gains 0.25 eV"}, "0": {"r²SCAN at the core": "4 Sb + 1 Ga at 2.61–3.12 Å, 0.0 μB", "r²SCAN in the perfect crystal": "4 Sb + 1 Ga at 2.57–2.72 Å, 0.0 μB", "binding_eV": {"r²SCAN": 0.76, "HSE06": 0.81}}, "−2": {"r²SCAN at the core": "leaves electrons in a band", "r²SCAN in the perfect crystal": "leaves electrons in a band"}}, "charge_levels": {"about": "Transitions between the charges that count, in eV above the perfect crystal's valence edge, so with no shallow, hydrogen-like ones. HSE06 has only the charges that r²SCAN makes stable in or near its gap, at the core or in the crystal. The core's are given only within the window in which the clean core stays neutral, as judged by the clean array's bands and by opening a bond to trap two carriers.", "r²SCAN": {"crystal's_gap": 0.42, "in_the_perfect_crystal": "none found", "window": [0.09, 0.36], "at_the_core": "none found", "binding_eV_with_the_Fermi_level_at_the_window's_ends": [0.76, 0.76]}, "HSE06": {"crystal's_gap": 0.78, "in_the_perfect_crystal": {"+2/0": 0.02}, "window": [0.1, 0.69], "at_the_core": {"+2/0": 0.23}, "binding_eV_with_the_Fermi_level_at_the_window's_ends": [1.07, 0.81]}}, "by_place": {"about": "r²SCAN's binding at each unlike place that it relaxed, with the charge +2 there and in the perfect crystal. It leaves out 2 where the defect didn't hold that charge or the other dislocation changed, which may be lower.", "columns": ["x from the core's middle (Å)", "y", "the clean site's volume (% over the crystal's)", "nearest atoms", "binding (eV)"], "rows": [[0.0, 0.7, 1.1, "2 Ga + 2 Sb at 2.40–2.81 Å", 1.25], [0.5, 0.3, 2.9, "2 Ga + 4 Sb at 2.69–3.22 Å", 1.12], [-3.4, 0.4, 2.2, "4 Sb at 2.60–2.71 Å", 1.12], [-0.3, 0.4, 2.6, "2 Ga + 4 Sb at 2.71–3.23 Å", 1.07]]}, "structures_in_r²SCAN": {"about": "Of the main states. Atoms are given in Å from the guest, with z along the line, and at the core y normal to {111}. The crystal's nearest neighbours are 2.66 Å apart. An interstitial's clean site is the six nearest atoms of the clean cell. A Löwdin charge depends on its basis, and suits only a comparison of the two places.", "clean_core": {"period_ang": 8.67, "in_8.67_ang_of_line": {"rings_of_3_4_5_or_7_atoms": {"5": 3}, "atoms_without_their_four_usual_neighbours": {"Ga bonded to 1 Ga and 3 Sb": 2}}, "shortest_and_longest_bonds_ang": {"Ga–Sb": [2.61, 2.76], "Ga–Ga": [2.51, 2.51]}, "least_and_greatest_bond_angle_deg": [87, 130]}, "at_the_core": {"ang_from_the_core's_middle": 3.5, "side": "level with its middle", "clean_site's_Voronoi_volume_percent_over_the_crystal's": 3.2, "electron's_potential_energy_at_the_clean_site_over_the_far_atoms'_eV": 0.13, "nearest_atoms": "4 Sb + 1 Ga at 2.61–3.12 Å", "host_atoms_that_moved_over_0.3_bonds": 1, "Lowdin_charge_e": 1.17, "moment_added_to_the_cell_muB": 0.0, "atoms": ["Zn 0.00 0.00 0.00", "Sb 2.44 -0.92 -0.20", "Sb 0.19 2.63 0.11", "Sb -1.33 -0.89 2.16", "Sb -1.15 -0.93 -2.25", "Ga -3.10 0.40 0.05", "Ga -1.53 -3.51 1.63", "Ga -0.95 3.60 -2.04", "Ga 3.81 -0.04 1.90", "Ga 0.13 -0.07 4.26", "Ga 2.29 -3.56 -0.47", "Ga -0.98 3.59 2.28", "Ga 3.73 -0.03 -2.33", "Ga 2.68 3.54 0.01", "Ga 0.08 -0.07 -4.45", "Sb -0.26 -4.44 -0.56", "Ga -3.41 0.24 -2.99", "Ga -1.52 -3.53 -2.75"]}, "in_the_perfect_crystal": {"nearest_atoms": "4 Sb + 1 Ga at 2.57–2.72 Å", "host_atoms_that_moved_over_0.3_bonds": 1, "Lowdin_charge_e": 1.18, "moment_added_to_the_cell_muB": 0.0, "relaxation_volume_from_the_cell's_pressure_ang3": 15.6, "atoms": ["Zn 0.00 0.00 0.00", "Sb 1.21 -0.86 2.09", "Ga -1.24 0.88 -2.15", "Sb 1.22 -0.86 -2.27", "Sb -0.05 2.72 -0.09", "Sb -2.58 -0.86 -0.09", "Ga -0.06 0.04 4.22", "Ga 3.69 0.04 2.07", "Ga 1.19 -3.50 2.07", "Ga 2.44 3.61 -0.13", "Ga 3.70 0.05 -2.30", "Ga 1.19 -3.51 -2.30", "Ga -2.59 -3.51 -0.13", "Ga -1.33 3.61 2.05", "Ga -3.85 0.05 2.05", "Ga -0.01 0.01 -4.52", "Ga -1.32 3.69 -2.28", "Ga -3.92 0.01 -2.28"]}}, "notes_on_the_results": {"doubts": ["Our DFT code warned of gap_may_close in HSE06 and the dielectric-dependent r²SCAN hybrid."]}, "run_times": ["r²SCAN relaxation of the host alone in the dipole's cell, with a search for lower electronic states, in our DFT code (576 atoms): 65 s on one H100.", "a search of a defect's sites and shapes, with the learned potential PET-MAD, 2 runs (576 atoms): 293 to 427 s each on 16 vCPUs (AMD EPYC).", "r²SCAN relaxation of the defect in the dipole's cell, with a search for lower electronic states, in our DFT code, 22 runs (577 atoms): 62 to 148 s each on one H100.", "relaxations with a learned potential, and not DFT, 12 runs (577 atoms): 7 to 21 s each on one shared H100.", "r²SCAN relaxation of the host after the guest has left, in the dipole's cell, with a search for lower electronic states, in our DFT code, 2 runs (576 atoms): 86 to 104 s each on one H100.", "HSE06 single point of the defect in the dipole's cell, with a search for lower electronic states, in our DFT code, 2 runs (577 atoms): 143 to 144 s each on one H100.", "HSE06 single point of the host alone in the dipole's cell, with a search for lower electronic states, in our DFT code (576 atoms): 136 s on one H100.", "r²SCAN relaxation of carriers that the clean core traps, in the dipole's cell, with a search for lower electronic states, in our DFT code, 2 runs (576 atoms): 66 to 72 s each on one H100.", "HSE06 single point of carriers that the clean core traps, in the dipole's cell, with a search for lower electronic states, in our DFT code (576 atoms): 133 s on one H100.", "dielectric-dependent r²SCAN hybrid single point of the defect in the dipole's cell, with a search for lower electronic states, in our DFT code (577 atoms): 179 s on one H100.", "dielectric-dependent r²SCAN hybrid single point of the host alone in the dipole's cell, with a search for lower electronic states, in our DFT code (576 atoms): 178 s on one H100.", "r²SCAN relaxation of the host alone in the perfect supercell, with a search for lower electronic states, in our DFT code (576 atoms): 57 s on one H100.", "r²SCAN relaxation of the defect in the perfect supercell, with a search for lower electronic states, in our DFT code, 11 runs (577 atoms): 57 to 242 s each on one H100.", "HSE06 single point of the defect in the perfect supercell, with a search for lower electronic states, in our DFT code, 2 runs (577 atoms): 140 to 144 s each on one H100.", "HSE06 single point of the host alone in the perfect supercell, with a search for lower electronic states, in our DFT code (576 atoms): 136 s on one H100.", "dielectric-dependent r²SCAN hybrid single point of the defect in the perfect supercell, with a search for lower electronic states, in our DFT code (577 atoms): 174 s on one H100.", "dielectric-dependent r²SCAN hybrid single point of the host alone in the perfect supercell, with a search for lower electronic states, in our DFT code (576 atoms): 161 s on one H100."]}